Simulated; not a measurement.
{"formula": "P", "space_group": "Cmce", "property": "surface energy and work function", "of": {"face": "(0 1 1)", "termination": "P, with P at 0.82 Å beneath it as cut"}, "method": {"name": "r²SCAN+rVV10 on a slab", "program": "dft", "known_error": "In our r²SCAN tests, work functions were 0.2 eV too low on average and up to 0.7 (37 faces of 16 crystals), and five elements' mean surface energies within 21% of measurement; compounds' are untested."}, "notes": ["The surface stress is rough: in our test on one face of a metal, it went from 0.8 to 1.9 N/m with the mesh and the thickness.", "Layers, chains or molecules can stay where the learned potential left them, with forces under the limit, so the outer atoms' moves are unsure.", "The cut isn't flat, but goes round some atoms.", "The cut breaks 5.2 P–P (2.25 Å) bonds per nm², for the two new faces together.", "The slab is bare and stoichiometric. A learned potential (PET-OMat) chose its cut and starting positions, from which r²SCAN+rVV10 relaxed it, with its middle held. A reconstruction may have been missed, and no other thickness was tried."], "caution": "Some of these results are doubtful; see the notes after them.", "values": {"surface_energy_J_per_m2": 0.46, "work_function_eV": null, "tensile_surface_stress_averaged_over_directions_N_per_m": 0.0, "outer_atoms_move_out_from_slab_middle_A": {"P": -0.49}}, "structure": {"cell": {"a": 3.302, "b": 10.695, "c": 4.467}, "sites": [["P", "8f", 0, 0.0991, 0.0851]], "relaxed_in": "r²SCAN+rVV10", "starting_structure": "a measured one from the Crystallography Open Database", "slab": {"atoms": 28, "thickness_A": 14.4, "surface_cell": {"a": 3.3, "b": 11.59, "gamma": 90.0}}}, "ground_state": {"method": "r²SCAN+rVV10", "program": "dft", "energy_above_hull_meV_per_atom": 0, "magnetic_order": "none"}, "notes_on_the_results": {"notes": ["The crystal has next to no gap, but the slab has one of 0.30 eV, and its Fermi level is taken at the middle of that. So its levels are unreliable, and aren't given as values.", "Relaxing forms new P–P bonds of 2.30 Å in place of severed ones.", "It moves P atoms by up to 1.8 Å, so the values are of a face that has rearranged, and may no longer end as it was cut.", "The remaining notes are on the crystal's structure and ground state.", "The ground state's bands, in r²SCAN+rVV10, touch or overlap only slightly, and that functional can close a real gap."]}, "run_times": {"this_property": ["The learned potential PET-OMat, screening and relaxations of candidate slabs, 2 runs (at most 112 atoms): 82 s (1 face) and 1.8 min (13 faces) on 16 vCPUs (AMD EPYC).", "r²SCAN+rVV10 relaxation in a fixed cell, 2 runs (cell with vacuum): 18 s (12 atoms, 99 k-points, 3 steps) and 5.0 min (28 atoms, 44 k-points, 6 steps) on 16 vCPUs (AMD EPYC).", "r²SCAN+rVV10 single point, 4 runs: from 8 s (4 atoms, 2,873 k-points) to 65 s (28 atoms, 85 k-points, cell with vacuum) on 16 vCPUs, summing to 97 s.", "r²SCAN+rVV10 single point with band energies, 2 runs (cell with vacuum): 18 s (12 atoms, 221 k-points, bands at 44 k-points) and 80 s (28 atoms, 85 k-points, bands at 23 k-points) on 16 vCPUs (AMD EPYC).", "Together these used 3.1 vCPU-hours.", "These runs were for 2 cuts of its faces together."]}}